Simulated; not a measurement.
{"formula": "FeN2F2", "space_group": "C2/m", "property": "electric field gradients and quadrupole couplings", "method": {"name": "r²SCAN+rVV10", "program": "dft", "known_error": "In our tests on 74 crystals, none a known magnet or with a U, 83 quadrupole couplings lay typically 10% from the measured ones, but small ones can be far off, and in four salts with nearly degenerate d orbitals Fe's Mössbauer splittings were mostly 1.6 to 3 times too large."}, "notes": ["The gradients are for atoms at rest. Vzz is the tensor's principal value of largest size. A coupling is the size of eQVzz/h, for the isotope's tabulated quadrupole moment Q (Stone, IAEA, INDC(NDS)-0833, 2021).", "The gradients are those of the magnetic state, whose order, uneven filling of the orbitals or slight distortion can give a site a gradient or an asymmetry that the structure's symmetry forbids. Where it makes a site's atoms differ, the largest is given. An NQR line leaves out the hyperfine field of that order, which would split it.", "The remaining notes are on the crystal's structure and ground state.", "Without a U, the gap in r²SCAN+rVV10 of a compound with moments on an open d shell can be several times too narrow.", "r²SCAN+rVV10 can choose the wrong magnetic order, or give one to a crystal that really has none."], "caution": "The crystal's structure or ground state is in some doubt; see the notes after the results.", "structure": {"cell": {"a": 5.752, "b": 3.249, "c": 7.926, "beta": 107.34}, "sites": [["Fe", "2a", 0, 0, 0], ["N", "4i", 0.4974, 0, 0.4314], ["F", "4i", 0.2894, 0, 0.8847]], "relaxed_in": "r²SCAN+rVV10", "starting_structure": "a calculated one from the Alexandria database"}, "values": {"sites": {"Fe": {"Vzz_1e21_V_per_m2": 12.9, "asymmetry": 0.75}, "N": {"Vzz_1e21_V_per_m2": -11.5, "asymmetry": 0.0, "Vzz_axis": "towards a neighbouring N", "isotope": "14N", "quadrupole_coupling_size_MHz": 5.69, "highest_NQR_line_MHz": 4.27}, "F": {"Vzz_1e21_V_per_m2": -4.96, "asymmetry": 0.31}}}, "ground_state": {"method": "r²SCAN+rVV10", "program": "dft", "energy_above_hull_meV_per_atom": 87, "magnetic_order": "antiferromagnetic"}, "notes_on_the_results": {"notes": ["By Löwdin's projections, N's p orbital along the axis of Vzz holds 1.36 electrons, and the two across it 0.99 each on average. These counts move charge from anions to cations, so they compare only between sites with like neighbours, and to about 0.03 electron. In our tests such counts followed large changes of a gradient, but not always those of about 10%.", "The remaining notes are on the crystal's structure and ground state.", "In its magnetic order, a distortion strains the crystal by up to 2.6% and shifts atoms by up to 0.07 Å, which is averaged out in the structure that is given."]}, "run_times": {"this_property": ["r²SCAN+rVV10 single point with electric field gradients (10 atoms, 280 k-points, spin-polarised): 30 s on 16 vCPUs (AMD EPYC).", "r²SCAN+rVV10 single point (10 atoms, 280 k-points, spin-polarised): 30 s on 16 vCPUs (AMD EPYC).", "Together these used 16 vCPU-minutes."]}}